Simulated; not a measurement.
{"formula": "Dy2Zn(SO4)2(TeO3)2", "space_group": "P-1", "property": "lattice thermal conductivity", "of": {"temperature_K": 600}, "method": {"name": "the phonons' Boltzmann equation with three-phonon, four-phonon and isotope scattering, and wave-like tunnelling between branches, on forces from r²SCAN", "program": "Our DFT code, phono3py 4.13 and FourPhonon 1.3, with our own scripts for the force constants", "known_error": "In our tests near 300 K, some in PBEsol, crystals that were too anharmonic for this method or had imaginary modes came out at 0.3 to 4 times the measured value."}, "notes": ["The crystal is taken as perfectly ordered, and any mixing of its elements on one kind of site, as in a solid solution, would usually lower the conductivity, and greatly if their masses differ widely.", "An element's sites are numbered in the order in which the structure lists them.", "Wavevectors q are in the reciprocal axes of the conventional cell.", "Our tests of these vibrations against measurement had no crystal with a partly filled 4f shell in the core.", "The values leave out spin–orbit coupling.", "The remaining notes are on the crystal's structure and ground state.", "Dy is calculated as trivalent, with its 4f electrons held in the core, so their moment and levels are left out. Its PAW file is pslibrary's, regenerated with an added f projector that was set by agreement with VASP.", "The gap in r²SCAN is usually too narrow, but the 4f levels that are left out, above all Pr's and Tb's, can really lie inside a wide gap, and make the real one narrower still.", "The ground state's values with spin–orbit coupling are our DFT code's without it, plus the changes that VASP finds in r²SCAN, since our DFT code can't add it with our PAW files that hold 4f electrons in the core."], "caution": "Some of these results are doubtful; see the notes after them.", "structure": {"cell": {"a": 5.246, "b": 7.798, "c": 8.077, "alpha": 64.27, "beta": 73.23, "gamma": 85.52}, "sites": [["Dy", "2i", 0.0782, 0.2515, 0.5175], ["Zn", "1a", 0, 0, 0], ["Te", "2i", 0.4843, 0.7264, 0.1616], ["S", "2i", 0.2394, 0.7534, 0.7491], ["O", "2i", 0.1079, 0.5911, 0.7524], ["O", "2i", 0.1323, 0.7705, 0.9302], ["O", "2i", 0.1784, 0.924, 0.587], ["O", "2i", 0.2491, 0.5601, 0.395], ["O", "2i", 0.2489, 0.9231, 0.1676], ["O", "2i", 0.2789, 0.1937, 0.7473], ["O", "2i", 0.4708, 0.2675, 0.2861]], "relaxed_in": "r²SCAN", "starting_structure": "a calculated one from the Materials Project"}, "values": {"conductivity_W_per_m_K": null}, "ground_state": {"method": "r²SCAN", "program": "our DFT code", "energy_above_hull_meV_per_atom": 0, "magnetic_order_without_4f_moments": "none"}, "notes_on_the_results": {"notes": ["The conductivity isn't settled, since the calculation gives its phonons a mean width of 8.6% of their frequencies, which is too wide for the method, whose limit is 8%. That width may be the method's error, since the crystal has stiff bonds, with phonons up to 1224 cm⁻¹, and where such bonds swing, as in a molecular ion, this method can overstate four-phonon scattering. Without four-phonon scattering, whose calculated rates are unsure once they are so high, the mean width would be 4.1%. The fitted force constants give no imaginary phonon.", "The solution itself came to 0.95 W/(m K), as a mean over directions. That and the figures below may be far off, and count as no values. In our tests, crystals that were too anharmonic mostly came out at 0.4 to 0.9 times their measured conductivities, but CuI at 4 times. The force constants were fitted to the forces in 142 randomly displaced supercells, with Born charges found by perturbation theory in our DFT code with r²SCAN.", "By direction, the solution came to 1.13 W/(m K) along a, 0.84 along b and 0.83 along c, and its principal values are 0.76, 0.93 and 1.16. The lowest lies 34° from b.", "The heat capacity is 2.72 MJ/(m³ K). In displacements as large as classical thermal motion's, the cubic forces are 19% of the harmonic ones. The strongest bonds set that figure, which says little of a loosely held atom. Over all the modes, most of which carry little heat, the phonons' widths are on average 8.6% of their frequencies, and would be 4.1% without four-phonon scattering. Four-phonon collisions make 41% of the scattering of those that carry the heat.", "Half of the heat is carried by phonons below 45 cm⁻¹, and nine tenths below 430, in a spectrum that reaches 1224 and whose widest gap runs from 790 to 996. Half is carried by free paths of over 4.3 nm, in modes that hold 0.76% of the heat capacity. Half is carried by phonons that are faster than 2.2 km/s, and half by those that live longer than 1.9 ps. These medians follow whichever modes still carry the heat, so more scattering can raise them.", "By frequency, in steps of 100 cm⁻¹ from zero, the shares of the heat are 74, 9, 5, 2, 2, 1, 2 and 3%, with 2% above 800. By branch, counted from the lowest at each wavevector, the first 6 carry 24, 33, 12, 2, 2 and 1%, and the other 57 together 26%.", "These are the 8 modes with the largest shares of the heat on this mesh of 315 wavevectors, each with its number of equivalent wavevectors, its frequency, speed and lifetime, and their joint share: branch 2 at q = (1/9, 0, 0), ×2, 20 cm⁻¹, 2.8 km/s, 11 ps, 2.9%; branch 2 at q = (1/9, 0, 1/5), ×2, 23 cm⁻¹, 2.7 km/s, 11 ps, 2.7%; branch 1 at q = (0, 0, 1/5), ×2, 25 cm⁻¹, 2.6 km/s, 9.8 ps, 2.4%; branch 2 at q = (1/9, 1/7, 1/5), ×2, 25 cm⁻¹, 2.5 km/s, 9.8 ps, 2.2%; branch 2 at q = (0, 1/7, 0), ×2, 17 cm⁻¹, 2.5 km/s, 12 ps, 2.1%; branch 1 at q = (1/9, 1/7, 1/5), ×2, 23 cm⁻¹, 2.8 km/s, 7.0 ps, 1.9%; branch 2 at q = (0, 1/7, 1/5), ×2, 25 cm⁻¹, 2.8 km/s, 6.7 ps, 1.9%; branch 2 at q = (1/9, −1/7, 0), ×2, 27 cm⁻¹, 2.8 km/s, 8.6 ps, 1.9%. The modes nearest Γ also stand for the longer waves that the mesh misses, so their shares, and those of the lowest frequencies, depend on the mesh. The four-phonon rates are sampled at random, so the lifetime and share of a mode that is scattered mostly that way can be far off.", "It would be 55% higher without four-phonon scattering, the same with one isotope of each element, and the same by relaxation times, which treat every collision as resisting the flow. Tunnelling between modes gives 49% of it, or 0.47 W/(m K), which is left out of the shares of the heat above. Our own correction for the longest sound waves, which phono3py's mesh samples poorly, gives 8% of the conductivity. In grains of 100 nm, whose walls scatter every phonon, it is 0.91 W/(m K), or 96% as much. That includes 0.47 W/(m K) of tunnelling, which was calculated again with the walls' scattering added to the modes' widths. Of the heat in those grains, tunnelling aside, half is carried below 48 cm⁻¹ and nine tenths below 475, and the lowest three branches carry 66%. With tunnelling, the conductivity within such a grain is 1.09 W/(m K) along a, 0.79 along b and 0.79 along c. Tunnelling isn't calculated again for the mean values without four-phonon scattering and with one isotope of each element, but is held at 0.47 W/(m K).", "By the fitted force constants, the lowest optical mode at Γ is 67 cm⁻¹, with 48% of its kinetic energy on O (24% on O1 and 19% on O7) and 35% on Dy; and the lowest mode of the waves that double the cell, at q = (0, 1/2, 0), is 27 cm⁻¹, moving the atoms mostly along a, with 33% of its kinetic energy on Dy, 31% on O, 19% on Te and 11% on S. Under 40 cm⁻¹ the fit can be off by tens of cm⁻¹, and can hide a weak instability. A mode can be low because its atoms are heavy, so these shares needn't show which atom is held most loosely.", "At 600 K its phonons are strongly damped. Heat then also shifts their frequencies, which is left out, and can change the value by a third or more. The widths and the four-phonon share may be too high, and the conductivity too low, since the crystal has stiff bonds, with phonons up to 1224 cm⁻¹, and where such bonds swing, as in a molecular ion, this method can overstate four-phonon scattering. The 4f levels of Dy, which scatter phonons and hold heat in a real crystal, are left out.", "A separate calculation of its harmonic spectrum, by frozen waves, found no imaginary mode at its own wavevectors."]}, "run_times": {"this_property": ["Drawing of randomly displaced supercells: 3 s on 4 vCPUs (AMD EPYC).", "Our DFT code, r²SCAN single point, 130 runs: from 7 s (63 atoms, 6 k-points) to 33 s (105 atoms, 2×2×2 k-mesh) on 16 vCPUs, summing to 29 min.", "Our DFT code, r²SCAN single point, 16 runs: from 20 s (63 atoms, 3 k-points) to 29 s (63 atoms, 4 k-points) on 4 vCPUs (AMD EPYC), summing to 6.8 min.", "Our DFT code, r²SCAN DFPT permittivity and Born charges with their ground state (21 atoms, 45 k-points): 1.8 min on 16 vCPUs (AMD EPYC).", "phono3py and FourPhonon, phonon Boltzmann transport with three-phonon scattering and randomly sampled four-phonon processes, after a fit of force constants to given forces (21 atoms, 315 three-phonon q-points): 23 min on 16 vCPUs (AMD EPYC).", "Together these used 15 vCPU-hours."]}}